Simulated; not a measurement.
{"formula": "Sc3TiAl8", "space_group": "R3m", "property": "orbital make-up of the electronic states", "method": {"name": "r²SCAN, with Löwdin's projections of the states", "program": "our DFT code", "known_error": "In our tests on 61 crystals, our DFT code and VASP agreed within 0.05 eV on a centre and 1 point on a share nine times in ten, but another choice of orbitals often changes a share by 10 to 60% of itself, and typically moves a centre by 0.1 eV, or by 0.3 for an early metal's d and 0.7 for a metal's p."}, "notes": ["Our DFT code projects the states on free atoms' orbitals, made orthogonal by Löwdin's method, and our own script averages over energy, so counts and shares are approximate.", "A shell's centre is the mean energy of the middle 80% of its filled states, over all its element's atoms, and its marks are the means around their 10% and 90% points. Its count includes its share of the bonds, so a formally empty shell has one too.", "Energies are from the Fermi level, and states are counted down to −17 eV. A shell may have gaps between its marks, so its centre is a mean and needn't be a level. Weight in a distant band can pull a mark far out, and the centre too.", "Densities of states are of both spins, and are converged to about 5%, except beside narrow peaks and in dips. Those at the Fermi level are averaged over about 0.1 eV, so beside a steep edge they take in its tail.", "The rest of the states lies in shells that aren't named, such as most elements' outer s, or in no orbital, as between the atoms. Most metals' empty p shells aren't projected on, so their neighbours' counts and shares take in part of that weight.", "The d shell of Sc is wide enough to take in part of the neighbours' states, so its weight in the filled states and at the Fermi level can be too high."], "caution": "The crystal's structure or ground state is in some doubt; see the notes after the results.", "structure": {"cell": {"a": 5.287, "c": 25.936}, "sites": [["Sc", "3a", 0, 0, 0], ["Sc", "3a", 0, 0, 0.1259], ["Sc", "3a", 0, 0, 0.5025], ["Ti", "3a", 0, 0, 0.6259], ["Al", "3a", 0, 0, 0.3134], ["Al", "3a", 0, 0, 0.8135], ["Al", "9b", 0.1664, 0.8336, 0.898], ["Al", "9b", 0.1672, 0.8328, 0.3956]], "relaxed_in": "r²SCAN", "starting_structure": "a calculated one from the Alexandria database"}, "values": {"filled_shells": {"Sc 3d": {"electrons_per_atom": 1.9, "centre_eV": -1.5, "lower_mark_eV": -4.6, "upper_mark_eV": -0.2}, "Ti 3d": {"electrons_per_atom": 2.9, "centre_eV": -1.14, "lower_mark_eV": -3.5, "upper_mark_eV": -0.2}, "Al 3p": {"electrons_per_atom": 2.4, "centre_eV": -3.56, "lower_mark_eV": -7.8, "upper_mark_eV": -0.9}}, "states_at_the_fermi_level_per_eV_per_atom": 0.42, "mean_states_per_eV_per_atom_in_ranges_from_the_fermi_level": {"−1.5 to 0 eV": 0.56, "−0.3 to 0 eV": 0.58, "0 to 0.3 eV": 0.39, "0 to 1.5 eV": 0.6}, "shares_at_the_fermi_level_percent": {"Sc 3d": 44, "Ti 3d": 22, "Al 3p": 21, "the rest": 13}, "states_at_the_fermi_level_per_eV_per_atom_of_its_element": {"Sc 3d": 0.74, "Ti 3d": 1.12, "Al 3p": 0.13}}, "ground_state": {"method": "r²SCAN", "program": "our DFT code", "energy_above_hull_meV_per_atom": 30, "magnetic_order": "ferromagnetic", "kind_of_order_is_decided_in_this_method": false}, "notes_on_the_results": {"notes": ["Within 1.5 eV of the Fermi level the density of states, per eV and atom and averaged over about 0.1 eV, is highest (0.98) at +1.20 eV. Within 1.5 eV of the Fermi level it is lowest (0.34) at +0.30 eV.", "The remaining notes are on the crystal's structure and ground state.", "The magnetic order is undecided, since the lowest states are too close to rank with confidence. DFT often gives a metal weak moments that the real one lacks, so this one's may not be real."]}, "run_times": {"this_property": ["Our DFT code, r²SCAN single point with density of states, 2 runs (12 atoms, 15×15×15 k-mesh for the density of states, spin-polarised): 78 s (8×8×8 k-mesh) and 2.8 min (12×12×12 k-mesh) on 16 vCPUs (AMD EPYC)."]}}